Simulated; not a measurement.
{"formula": "Hf2ZrRh3", "space_group": "P4/mmm", "property": "optical response and colour of a metal", "method": {"name": "r²SCAN", "program": "dft", "known_error": "In our tests on 21 metals, its reflectance near 633 nm missed the measured one by 4 percentage points in the median, but by 19 to 28 in copper, TiN and AuAl₂, and in an earlier test by 38 in VN."}, "notes": ["The spectrum is that of independent particles, without local fields or spin–orbit coupling. The free electrons' damping isn't calculated, but taken as 0.1 eV. The transitions between bands are smeared by 0.1 eV, and their lifetimes, which would smooth peaks and dips, are left out.", "A reflectance is a flat surface's at normal incidence, and the colour is that of its mirror reflection in daylight. They and ε are means over polarisations. The film is free-standing and has that mean ε, and the sunlight is AM1.5G. The sphere is far smaller than the wavelength, and a value for a range is a mean over photon energy. The dip is the lowest clear local minimum from 390 to 750 nm, and its place is only rough.", "The lowest plasmon is taken as the first energy at which ε₁ rises through zero with an ε₂ under 2, or under 5 if that zero is sharp. The strongest peak of energy loss can lie far higher. Over 8 eV ε₁ often grazes zero, so the plasmon can be many eV wide, and another zero could have counted. Its energy hasn't been tested against measurement."], "values": {"unscreened_plasma_energy_of_free_electrons_eV": 4.55, "least_unscreened_plasma_energy_over_polarisations_eV": 3.31, "polarisation_of_plasmon_and_onset": "across c", "lowest_plasmon_eV": 12.08, "interband_onset_eV": null, "reflectance_percent": {"450 nm": 36, "550 nm": 48, "633 nm": 52, "650 nm": 53}, "permittivity_at_633_nm": {"ε1": -2.0, "ε2": 13}, "dip_in_reflectance": {"wavelength_nm": 400, "reflectance_percent": 36}, "interband_ε2": {"0.5 eV": 77, "0.75 eV": 70, "1 eV": 36, "1.25 eV": 21, "1.5 eV": 18, "2 eV": 13, "3 eV": 9.5, "5 eV": 13}, "plasmonic_quality_−ε1/ε2_at_633_nm": 0.15, "colour_CIELAB": {"L*": 74, "a*": -1, "b*": 11, "C*": 11}, "sunlight_absorbed_by_an_opaque_piece_percent": 41, "daylight_through_a_10_nm_film_percent": 33, "width_of_hyperbolic_range_eV": 0.0, "absorption_of_a_small_sphere_in_water_um2_per_um3": {"400 to 700 nm": 19, "700 to 1350 nm": 5.9}, "mean_interband_ε2_from_800_to_2500_nm": 41}, "structure": {"cell": {"a": 3.174, "c": 10.383}, "sites": [["Hf", "2g", 0, 0, 0.3355], ["Zr", "1a", 0, 0, 0], ["Rh", "1d", 0.5, 0.5, 0.5], ["Rh", "2h", 0.5, 0.5, 0.1869]], "relaxed_in": "r²SCAN", "starting_structure": "a calculated one from the Alexandria database"}, "ground_state": {"method": "r²SCAN", "program": "dft", "energy_above_hull_meV_per_atom": 74, "magnetic_order": "none"}, "notes_on_the_results": {"notes": ["The free electrons' plasma energy is 4.55 eV (5.1 across c and 3.3 along c). The plasmon is given for light polarised across c, where the crystal conducts best. That polarisation's ε₁ first rises through zero at 1.99 eV, but with an ε₂ of 15 that is too damped to count as a plasmon. The lowest zero that is sharp, or has little loss, is the plasmon at 12.08 eV.", "Up to 8 eV, the mean ε₂ of the transitions between bands has a local peak of 19 at 4.4 eV. For light polarised across c, the ε₂ of the transitions between bands is already over 1 at 0.3 eV, the lowest energy that is looked at, so no onset is given. A clear window, in which it stays under 1 just above the plasmon, is looked for only where the plasmon lies under 5 eV.", "At 633 nm, depending on the polarisation, it reflects 49% across c and 56% along c, a contrast of 7 points.", "Between 0.5 and 5 eV, a small sphere of it in water absorbs with its most prominent peak at 2.60 eV, where its cross-section for each volume is 23 μm² per μm³ and ε is 2.0 + 8.2i for the polarisation that absorbs most. By 5 eV that cross-section has risen further, to 41. The sphere's plasmon needs ε₁ near −3.5 and a small ε₂.", "From 0.40 eV to 0.72 eV, ε₁ is negative for one polarisation and positive for another, and that is the widest of several such stretches. But to count as hyperbolic it has to be larger in size than ε₂ in both, and no such range is 0.05 eV wide. Within that stretch it comes nearest at 0.60 eV, where ε is −80 + 61i across c and 36 + 108i along c."]}, "run_times": {"this_property": ["r²SCAN single point with independent-particle optics (6 atoms, 588 k-points, 147-point k-mesh for the optics, 122 bands, k·p interpolation between the k-points): 69 s on 4 vCPUs (AMD EPYC)."]}}